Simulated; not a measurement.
{"formula": "HfMnFe4", "space_group": "F-43m", "property": "magnetic ground state among collinear orders", "method": {"name": "r²SCAN", "program": "dft", "known_error": "On metals of V to Ni other than oxides and halides in our tests, it told rightly whether a magnet has a net moment or is an antiferromagnet in 82 of 96, made strong magnets' net moments 14% too large on average, and gave moments to 13 of 22 that have no magnetic order. Its competing phases and elements may have used any of our builds. Put on one zero, their energies agreed within 0.13 meV per atom in nine of ten, but about one magnetic run in fifty ended in another state."}, "notes": ["The moments are spins alone, and a site's is that within a sphere whose radius is about 0.4 of its atom's shortest bond.", "The values with spin–orbit coupling rest on a further run, with no atom moved and the spins started along c. All the others leave it out.", "The polarisation is averaged over about 0.1 eV.", "Moments that are too large can reverse the polarisation's sign, as they do in iron.", "r²SCAN puts the magnetic metals Cr, Fe and Co too low in energy beside many of their compounds, so one that has been made can seem unstable, most of all where that element is among its competing phases.", "In our tests r²SCAN made most magnetic metals' net moments too large, a few by over half. A weak moment can be several times too large, and even a large one may not be real."], "caution": "Some of these results are doubtful; see the notes after them.", "values": {"magnetic_order": "ferrimagnetic", "kind_of_order_is_decided_in_this_method": true, "net_moment_μB_per_formula_unit": 11.51, "magnetisation_T": 1.67, "site_moments_μB": {"Hf": -0.56, "Mn": 3.61, "Fe": 2.37}, "spin_polarisation_at_fermi_level_percent": 3, "with_spin_orbit": {"sizes_of_spin_moments_μB": {"Hf": 0.56, "Mn": 3.61, "Fe": 2.4}, "net_spin_moment_μB_per_formula_unit": 11.62}, "without_it_on_the_same_k_points": {"sizes_of_spin_moments_μB": {"Hf": 0.57, "Mn": 3.61, "Fe": 2.4}, "net_spin_moment_μB_per_formula_unit": 11.61}, "list_of_orders": [{"order": "parallel spins on Mn and Fe with Hf opposed", "energy_meV_per_magnetic_atom": 0}, {"order": "spins opposed in none of the Fe–Fe pairs at 2.41 Å, half at 2.43 Å and 1/4 of the Fe–Mn pairs at 2.84 Å", "energy_meV_per_magnetic_atom": 141}, {"order": "spins opposed in 2/3 of the Fe–Fe pairs at 2.41 Å, none at 2.43 Å and 1/3 of the Fe–Mn pairs at 2.84 Å", "energy_meV_per_magnetic_atom": 148}, {"order": "Fe opposed to Mn (spins opposed in none of the Fe–Fe pairs at 2.41 Å, none at 2.43 Å and all of the Fe–Mn pairs at 2.84 Å)", "energy_meV_per_magnetic_atom": 149}]}, "structure": {"cell": {"a": 6.848}, "sites": [["Hf", "4a", 0, 0, 0], ["Mn", "4c", 0.25, 0.25, 0.25], ["Fe", "16e", 0.6243, 0.6243, 0.6243]], "relaxed_in": "r²SCAN", "starting_structure": "a calculated one from the Alexandria database"}, "ground_state": {"method": "r²SCAN", "program": "dft", "energy_above_hull_meV_per_atom": 9}, "notes_on_the_results": {"notes": ["By their coarse meshes of k-points, the list's energies can be several meV off.", "This is the lowest state found from 16 collinear starts. The list's distances and energies, per Mn or Fe atom, are from rougher runs with fewer k-points, on the structure relaxed from parallel spins. With the two compared states relaxed and with the full k-points, the best other state whose large spins aren't parallel lies 131 meV per Mn or Fe atom higher. The list leaves out further states, from +182 up."]}}